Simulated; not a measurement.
{"formula": "Ba4MnSb3O12", "space_group": "Im-3m", "property": "altermagnetism and spin splitting", "method": {"name": "r²SCAN+U (U = 1.7 eV on Mn)", "program": "dft", "known_error": "Its classing of a given order agreed with a second analysis for all 137 antiferromagnets in our tests, so it is as sure as the calculated order and structure."}, "notes": ["In the calculated order, spins are opposed in half of the Mn–Mn pairs at 7.19 Å and in 2/3 at 8.30 Å. The real crystal's pattern can be another.", "The values leave out spin–orbit coupling.", "The remaining notes are on the crystal's structure and ground state.", "A non-collinear magnetic order, of which none was calculated, may be lower.", "r²SCAN+U can choose the wrong magnetic order, or give one to a crystal that really has none."], "caution": "The crystal's structure or ground state is in some doubt; see the notes after the results.", "structure": {"cell": {"a": 8.305}, "sites": [["Ba", "8c", 0.25, 0.25, 0.25], ["Mn", "2a", 0, 0, 0], ["Sb", "6b", 0, 0.5, 0.5], ["O", "12d", 0.25, 0, 0.5], ["O", "12e", 0.2617, 0, 0]], "relaxed_in": "r²SCAN+U (U = 1.7 eV on Mn)", "starting_structure": "a calculated one from the Alexandria database"}, "values": {"is_altermagnet": false, "largest_spin_moment_within_a_sphere_μB": 4.2}, "ground_state": {"method": "r²SCAN+U", "program": "dft", "energy_above_hull_meV_per_atom": 25, "magnetic_order": "antiferromagnetic"}, "notes_on_the_results": {"notes": ["It isn't an altermagnet, since a translation takes one spin's atoms to the other's, which makes the two spins' bands the same at every k-point. None of the orders that were searched is one.", "The remaining notes are on the crystal's structure and ground state.", "The crystal comes out as a metal with its U, which suits insulators: a U favours moments, and an order of charges or orbitals that would open a gap can be missed."]}}